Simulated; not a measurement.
{"formula": "Pt3AgB", "space_group": "C2/m", "property": "relaxed structure and formation energy", "method": {"name": "r²SCAN", "program": "our DFT code", "known_error": "On alloys and other crystals with few anions or none in our tests, it missed measured formation enthalpies by 0.05 eV per atom and volumes by 1.5% on average. Its competing phases and elements may have used any of our builds. Put on one zero, their energies agreed within 0.13 meV per atom in nine of ten, but about one magnetic run in fifty ended in another state."}, "notes": ["A learned potential took the relaxation's first steps, and DFT finished it. No distortion of lower symmetry was looked for, except any that an order of spins or orbitals brings, so the crystal may be unstable against one.", "The values with spin–orbit coupling rest on a further run, with no atom moved. All the others leave it out. In our tests on six compounds, our DFT code and VASP differed by 0.01 eV per atom on average in the coupling's effect on the formation energy.", "The hull is built from a list of measured and predicted phases of these elements, in the same method. Most of those were relaxed by a learned potential and then loosely by DFT, which in a few left the potential's cell as it was.", "In our tests the cohesive energies of 22 transition metals missed by 0.4 eV per atom on average, and a compound carries its elements' errors in proportion.", "The states at the Fermi level are averaged over about 0.1 eV.", "A label such as Pt1 counts that element's sites, in the structure's order.", "The formation energy is relative to fcc Pt, fcc Ag and α-rhombohedral B.", "Our list of phases has no other structure of this formula, so none was compared."], "values": {"formation_energy_eV_per_atom": -0.258, "energy_above_hull_meV_per_atom": 0, "cohesive_energy_eV_per_atom": 5.48, "band_gap_eV": 0.0, "states_at_fermi_level_per_eV_per_atom": 0.32, "unenhanced_sommerfeld_coefficient_mJ_per_K2_per_mol_of_atoms": 0.76, "density_g_per_cm3": 16.13, "volume_Å3_per_atom": 14.49, "magnetic_order": "none", "formation_energy_with_spin_orbit_eV_per_atom": -0.231, "band_gap_with_spin_orbit_eV": 0.0, "states_at_fermi_level_with_spin_orbit_per_eV_per_atom": 0.35, "dimensions_of_bonding": 3, "is_polar": false, "nearest_neighbours_Å": {"Pt–B": 2.14, "Pt–Ag": 2.81}, "neighbours": {"Pt1": "2 B at 2.14 and 2.19 Å (99° apart), 8 Pt at 2.80 to 2.95 Å and 2 Ag at 2.84 Å", "Pt2": "2 B at 2.14 and 2.17 Å (98° apart), 7 Pt at 2.80 to 2.95 Å and 3 Ag (1 at 2.81, 1 at 2.82 and 1 at 2.99 Å)", "Ag": "8 Pt at 2.81 to 2.99 Å and 2 Ag at 2.82 and 2.83 Å", "B": "6 Pt (3 at 2.14, 2 at 2.17 and 1 at 2.19 Å) [BPt₆ trigonal prism]"}, "lowest_mixture_of_other_formulas": [{"formula": "Pt2B", "space_group": "Pnnm", "share_of_atoms": 0.6, "formation_energy_eV_per_atom": -0.285, "structure_is_by_analogy": true}, {"formula": "PtAg", "space_group": "R-3m", "share_of_atoms": 0.4, "formation_energy_eV_per_atom": -0.082, "structure_is_from": "the Materials Project"}], "energy_above_that_mixture_meV_per_atom": -54}, "structure": {"cell": {"a": 9.721, "b": 5.686, "c": 5.48, "beta": 106.94}, "sites": [["Pt", "4i", 0.0399, 0, 0.269], ["Pt", "8j", 0.2128, 0.246, 0.7306], ["Ag", "4i", 0.4633, 0, 0.7319], ["B", "4i", 0.1689, 0, 0.0015]], "relaxed_in": "r²SCAN", "before_relaxation": {"source": "a calculated one from the Alexandria database", "space_group": "C2/m", "cell": {"a": 9.853, "b": 5.723, "c": 5.527, "beta": 107.3}, "sites": [["Pt", "4i", 0.0413, 0, 0.2689], ["Pt", "8j", 0.2116, 0.2464, 0.731], ["Ag", "4i", 0.4616, 0, 0.7304], ["B", "4i", 0.1678, 0, 0.0007]]}}, "notes_on_the_results": {"notes": ["The relaxed crystal is itself among the listed phases, one from OQMD.", "No lower state came from starting with parallel spins."]}, "run_times": {"relaxation_and_ground_state": ["The learned potential PET-MAD, first guess at the structure, which DFT may not use (10 atoms): 10 s on 4 vCPUs (AMD EPYC).", "Our DFT code, r²SCAN single point, 2 runs (10 atoms): 13 s (64 k-points, spin-polarised) and 15 s (252 k-points, light settings) on 4 vCPUs (AMD EPYC).", "Our DFT code, r²SCAN single point, 3 runs (10 atoms): from 10 s (252 k-points, spin-polarised, light settings) to 15 s (675 k-points) on 16 vCPUs, summing to 39 s.", "Our DFT code, r²SCAN relaxation, 2 runs (10 atoms): 12 s (297 k-points, 5 steps) and 15 s (675 k-points, 4 steps) on 16 vCPUs (AMD EPYC).", "Our DFT code, r²SCAN single point with band energies (10 atoms, 336 k-points, bands at 398 k-points): 18 s on 16 vCPUs (AMD EPYC).", "Our DFT code, r²SCAN single point with density of states (10 atoms, 135 k-points, 1,080-point k-mesh for the density of states): 13 s on 16 vCPUs (AMD EPYC).", "Our DFT code, r²SCAN+SOC single point with density of states (10 atoms, 135 k-points, 1,080-point k-mesh for the density of states): 37 s on 16 vCPUs (AMD EPYC).", "Together these used 38 vCPU-minutes."]}}